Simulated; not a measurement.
{"formula": "Sc2TiZnC", "space_group": "P4/mmm", "property": "magnetic moments under pressure", "method": {"name": "r²SCAN, from cells of slightly less and more volume with the shape and atoms relaxed, at 0 K", "program": "dft", "known_error": "In our tests of r²SCAN on three strongly magnetic metals, the net moment's fall with pressure was within 12% of the measured one in two of them, but three times too small in YFe₂, and in 29 crystals whose d ln m/d ln V was 1 or more, another meta-GGA found no magnetic order in half, and typically differed by a factor of two in the rest."}, "caution": "The crystal's structure or ground state is in some doubt; see the notes after the results.", "values": {"log_moment_slope_with_log_volume": 3.69, "hydrostatic_bulk_modulus_GPa": 114}, "structure": {"cell": {"a": 4.474, "c": 4.185}, "sites": [["Sc", "2e", 0, 0.5, 0.5], ["Ti", "1a", 0, 0, 0], ["Zn", "1c", 0.5, 0.5, 0], ["C", "1b", 0, 0, 0.5]], "relaxed_in": "r²SCAN", "starting_structure": "a calculated one from the Alexandria database"}, "ground_state": {"method": "r²SCAN", "program": "dft", "energy_above_hull_meV_per_atom": 81, "magnetic_order": "antiferromagnetic"}, "notes_on_the_results": {"notes": ["With 2% less and more volume (steps of 0.02 in ln V), and the shape and atoms relaxed, in the same magnetic order, the pressure changes by +2.38 and −2.20 GPa, which is a bulk modulus of 114 GPa. Each 1% of volume changes a by 0.36% and c by 0.27%.", "The integral of the spin density's size, which is 0.12 μB per atom, changes by −7.82% when squeezed and by +6.96% when stretched, so d ln m/d ln V is 3.69.", "The remaining notes are on the crystal's structure and ground state.", "Only some starts reach its moments, and DFT often gives such a metal moments that the real one lacks, so this one's may not be real."]}, "run_times": {"this_property": ["r²SCAN relaxation in a fixed cell, 5 runs (10 atoms, 512 k-points, spin-polarised, 1 step): 8 to 30 s each on 16 vCPUs, summing to 1.9 min."]}}